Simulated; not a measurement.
{"formula": "CeAl2", "space_group": "Fd-3m", "property": "the elastic constants, and the bulk, shear and Young's moduli", "method": {"name": "small strains, starting from the crystal as relaxed in BEEF-vdW", "program": "VASP 6.6.1", "run_in": "BEEF-vdW", "as_run": ["VASP strained the relaxed crystal, in BEEF-vdW."], "in_general": "The cell is strained slightly along each independent direction, its atoms are relaxed, and the elastic constants are read from the stresses, in the ground state's own method and magnetic order. The moduli are Hill's means for a dense polycrystal at 0 K. They say how a perfect crystal gives at first, and nothing of when it yields or breaks. Our DFT code, VASP or ABINIT gives the forces and stresses, and our own scripts fit the constants to them. Outside our DFT code they also relax the atoms, and they correct VASP's stress for its cutoff."}, "notes": ["VASP strained the relaxed crystal, in BEEF-vdW."], "caution": "Some of these results are doubtful; see the notes after them.", "structure": {"origin_choice": 2, "cell": {"a": 7.992}, "sites": [["Ce", "8a", 0.125, 0.125, 0.125], ["Al", "16d", 0.5, 0.5, 0.5]], "relaxed_in": "BEEF-vdW", "starting_structure": "a measured one from the Crystallography Open Database"}, "values": {"bulk_modulus_in_GPa": null, "shear_modulus_in_GPa": null, "Young's_modulus_in_GPa": null}, "notes_on_the_results": {"notes": ["Stiffness: no reliable result. A strained cell lies 2.1 meV per atom lower than it would if its stress were linear in the strain, so the stresses give no reliable elastic constants. That can happen where a strain lets an open shell's orbitals or spins settle into another state, or where the crystal is near an instability.", "A linear fit to the stresses all the same gives, in GPa, C₁₁ = 129, C₁₂ = 37.3, C₄₄ = 41.1 (atoms relaxed under strains of about 2%). Hill's mean of those gives a bulk modulus of 67.8 GPa and a shear modulus of 42.9 GPa. These numbers may be far off, and don't count as results."]}, "run_times": {"this_calculation": ["The learned potential PET-OMat, finite-difference Hessian to precondition DFT's relaxation, 3 runs (6 atoms): 1 to 13 s each on 4 vCPUs (AMD EPYC), summing to 25 s.", "VASP, BEEF-vdW relaxation in a fixed cell for the elastic constants, 3 runs (6 atoms, 12×12×12 k-mesh, spin-polarised): from 3.8 min (1 step) to 24 min (4 steps) on 16 vCPUs, summing to 43 min.", "Together these used 11 vCPU-hours."]}}